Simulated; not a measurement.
{"formula": "C4H8MoNO3S2", "space_group": "P2_1", "property": "electric field gradients and quadrupole couplings", "method": {"name": "r²SCAN+rVV10", "program": "dft", "known_error": "In our tests on 74 crystals, 83 quadrupole couplings of various elements lay typically 10% from the measured ones, and within 25% four times in five, though small ones can be far off."}, "notes": ["The gradients are for atoms at rest. Vzz is the tensor's principal value of largest size. A coupling is the size of eQVzz/h, for the isotope's tabulated quadrupole moment Q (Stone, IAEA, INDC(NDS)-0833, 2021). A site's number counts its element's sites in the structure's order.", "Our tests had no ²H, and no ¹⁴N in a molecule. Where water or a CH₃, NH₃ or NH₄ group turns, a measured coupling is an average, and can be far smaller.", "The remaining notes are on the crystal's structure and ground state.", "In a crystal of molecules, the gap in r²SCAN+rVV10 was typically 35 to 45% narrower than by G₀W₀ in our tests."], "caution": "Some of these results are doubtful; see the notes after them.", "structure": {"cell": {"a": 8.871, "b": 5.628, "c": 17.417, "beta": 92.32}, "sites": [["N", "2a", 0.0164, -0.0104, 0.3773], ["N", "2a", 0.441, 0.9732, 0.8897], ["H", "2a", -0.0063, 0.3081, 0.6274], ["H", "2a", 0.0326, 0.2923, 0.9509], ["H", "2a", 0.0578, 0.5495, 0.5838], ["H", "2a", 0.087, 0.8383, 0.9697], ["H", "2a", 0.1244, 0.9884, 0.0593], ["H", "2a", 0.1322, 0.3855, 0.4602], ["H", "2a", 0.2477, 0.9859, 0.3604], ["H", "2a", 0.2138, 0.3437, 0.1735], ["H", "2a", 0.3019, 0.3724, 0.4103], ["H", "2a", 0.2905, 0.9511, 0.6243], ["H", "2a", 0.3256, 0.5792, 0.2102], ["H", "2a", 0.3736, 0.2813, 0.0665], ["H", "2a", 0.3963, 0.9658, 0.9431], ["H", "2a", 0.4196, 0.7503, 0.5828], ["H", "2a", 0.4169, 0.1398, 0.8693], ["H", "2a", 0.4767, 0.0488, 0.6062], ["Mo", "2a", 0.0475, 0.6397, 0.7372], ["Mo", "2a", 0.3237, 0.6832, 0.8211], ["C", "2a", 0.0818, 0.8264, 0.032], ["C", "2a", 0.1707, 0.052, 0.4032], ["C", "2a", 0.1837, 0.3204, 0.4086], ["C", "2a", 0.2115, 0.9366, 0.4801], ["C", "2a", 0.318, 0.6531, 0.0627], ["C", "2a", 0.3289, 0.4093, 0.1798], ["C", "2a", 0.3843, 0.9352, 0.5862], ["C", "2a", 0.3946, 0.4404, 0.1015], ["O", "2a", 0.0649, 0.9673, 0.2111], ["O", "2a", 0.1347, 0.7873, 0.5101], ["O", "2a", 0.1698, 0.6257, 0.0596], ["O", "2a", 0.3126, 0.4958, 0.8965], ["O", "2a", 0.3397, 0.0226, 0.5104], ["O", "2a", 0.3841, 0.8293, 0.0419], ["S", "2a", 0.0885, 0.458, 0.3252], ["S", "2a", 0.1289, 0.9533, 0.8162], ["S", "2a", 0.2714, 0.4518, 0.7121], ["S", "2a", 0.4395, 0.1995, 0.2383]], "relaxed_in": "r²SCAN+rVV10", "starting_structure": "a measured one from the Crystallography Open Database"}, "values": {"sites": {"N1": {"Vzz_1e21_V_per_m2": -4.89, "asymmetry": 0.67, "Vzz_axis": "at 67° to the line to its nearest atom, an H", "isotope": "14N", "quadrupole_coupling_size_MHz": 2.42, "highest_NQR_line_MHz": 2.22}, "N2": {"Vzz_1e21_V_per_m2": -4.8, "asymmetry": 0.61, "Vzz_axis": "at 63° to the line to its nearest atom, an H", "isotope": "14N", "quadrupole_coupling_size_MHz": 2.37, "highest_NQR_line_MHz": 2.14}, "H1": {"Vzz_1e21_V_per_m2": 2.99, "asymmetry": 0.1, "isotope": "2H", "quadrupole_coupling_size_MHz": 0.206, "highest_NQR_line_MHz": 0.16}, "H2": {"Vzz_1e21_V_per_m2": 2.77, "asymmetry": 0.09, "isotope": "2H", "quadrupole_coupling_size_MHz": 0.191, "highest_NQR_line_MHz": 0.148}, "H3": {"Vzz_1e21_V_per_m2": 3.21, "asymmetry": 0.09, "isotope": "2H", "quadrupole_coupling_size_MHz": 0.222, "highest_NQR_line_MHz": 0.171}, "H4": {"Vzz_1e21_V_per_m2": 2.68, "asymmetry": 0.09, "isotope": "2H", "quadrupole_coupling_size_MHz": 0.185, "highest_NQR_line_MHz": 0.143}, "H5": {"Vzz_1e21_V_per_m2": 2.76, "asymmetry": 0.1, "isotope": "2H", "quadrupole_coupling_size_MHz": 0.191, "highest_NQR_line_MHz": 0.148}, "H6": {"Vzz_1e21_V_per_m2": 2.75, "asymmetry": 0.04, "isotope": "2H", "quadrupole_coupling_size_MHz": 0.19, "highest_NQR_line_MHz": 0.145}, "H7": {"Vzz_1e21_V_per_m2": 2.55, "asymmetry": 0.05, "isotope": "2H", "quadrupole_coupling_size_MHz": 0.176, "highest_NQR_line_MHz": 0.134}, "H8": {"Vzz_1e21_V_per_m2": 2.78, "asymmetry": 0.03, "isotope": "2H", "quadrupole_coupling_size_MHz": 0.192, "highest_NQR_line_MHz": 0.146}, "H9": {"Vzz_1e21_V_per_m2": 2.83, "asymmetry": 0.03, "isotope": "2H", "quadrupole_coupling_size_MHz": 0.195, "highest_NQR_line_MHz": 0.148}, "H10": {"Vzz_1e21_V_per_m2": 2.73, "asymmetry": 0.1, "isotope": "2H", "quadrupole_coupling_size_MHz": 0.189, "highest_NQR_line_MHz": 0.146}, "H11": {"Vzz_1e21_V_per_m2": 2.68, "asymmetry": 0.05, "isotope": "2H", "quadrupole_coupling_size_MHz": 0.185, "highest_NQR_line_MHz": 0.141}, "H12": {"Vzz_1e21_V_per_m2": 2.6, "asymmetry": 0.06, "isotope": "2H", "quadrupole_coupling_size_MHz": 0.18, "highest_NQR_line_MHz": 0.138}, "H13": {"Vzz_1e21_V_per_m2": 3.07, "asymmetry": 0.08, "isotope": "2H", "quadrupole_coupling_size_MHz": 0.212, "highest_NQR_line_MHz": 0.163}, "H14": {"Vzz_1e21_V_per_m2": 2.75, "asymmetry": 0.09, "isotope": "2H", "quadrupole_coupling_size_MHz": 0.19, "highest_NQR_line_MHz": 0.146}, "H15": {"Vzz_1e21_V_per_m2": 3.3, "asymmetry": 0.1, "isotope": "2H", "quadrupole_coupling_size_MHz": 0.228, "highest_NQR_line_MHz": 0.176}, "H16": {"Vzz_1e21_V_per_m2": 2.83, "asymmetry": 0.08, "isotope": "2H", "quadrupole_coupling_size_MHz": 0.195, "highest_NQR_line_MHz": 0.15}, "Mo1": {"Vzz_1e21_V_per_m2": 15.3, "asymmetry": 0.14, "isotope": "95Mo", "quadrupole_coupling_size_MHz": 8.12, "highest_NQR_line_MHz": 2.43}, "Mo2": {"Vzz_1e21_V_per_m2": 12.9, "asymmetry": 0.33, "isotope": "95Mo", "quadrupole_coupling_size_MHz": 6.87, "highest_NQR_line_MHz": 2.02}, "C1": {"Vzz_1e21_V_per_m2": 5.24, "asymmetry": 0.04}, "C2": {"Vzz_1e21_V_per_m2": 2.37, "asymmetry": 0.54}, "C3": {"Vzz_1e21_V_per_m2": 2.05, "asymmetry": 0.69}, "C4": {"Vzz_1e21_V_per_m2": 3.57, "asymmetry": 0.95}, "C5": {"Vzz_1e21_V_per_m2": 3.6, "asymmetry": 0.91}, "C6": {"Vzz_1e21_V_per_m2": 2.28, "asymmetry": 0.56}, "C7": {"Vzz_1e21_V_per_m2": 5.31, "asymmetry": 0.03}, "C8": {"Vzz_1e21_V_per_m2": 2.53, "asymmetry": 0.47}, "O1": {"Vzz_1e21_V_per_m2": 2.59, "asymmetry": 0.48, "isotope": "17O", "quadrupole_coupling_size_MHz": 1.6, "highest_NQR_line_MHz": 0.462}, "O2": {"Vzz_1e21_V_per_m2": -14.7, "asymmetry": 0.05, "isotope": "17O", "quadrupole_coupling_size_MHz": 9.11, "highest_NQR_line_MHz": 2.73}, "O3": {"Vzz_1e21_V_per_m2": 15.5, "asymmetry": 0.34, "isotope": "17O", "quadrupole_coupling_size_MHz": 9.61, "highest_NQR_line_MHz": 2.82}, "O4": {"Vzz_1e21_V_per_m2": 2.74, "asymmetry": 0.25, "isotope": "17O", "quadrupole_coupling_size_MHz": 1.7, "highest_NQR_line_MHz": 0.503}, "O5": {"Vzz_1e21_V_per_m2": 15.2, "asymmetry": 0.32, "isotope": "17O", "quadrupole_coupling_size_MHz": 9.43, "highest_NQR_line_MHz": 2.77}, "O6": {"Vzz_1e21_V_per_m2": -14.5, "asymmetry": 0.07, "isotope": "17O", "quadrupole_coupling_size_MHz": 8.95, "highest_NQR_line_MHz": 2.68}, "S1": {"Vzz_1e21_V_per_m2": 19.0, "asymmetry": 0.52, "isotope": "33S", "quadrupole_coupling_size_MHz": 31.9, "highest_NQR_line_MHz": 16.7}, "S2": {"Vzz_1e21_V_per_m2": 6.61, "asymmetry": 0.59, "isotope": "33S", "quadrupole_coupling_size_MHz": 11.1, "highest_NQR_line_MHz": 5.86}, "S3": {"Vzz_1e21_V_per_m2": 6.38, "asymmetry": 0.78, "isotope": "33S", "quadrupole_coupling_size_MHz": 10.7, "highest_NQR_line_MHz": 5.87}, "S4": {"Vzz_1e21_V_per_m2": 17.8, "asymmetry": 0.51, "isotope": "33S", "quadrupole_coupling_size_MHz": 29.8, "highest_NQR_line_MHz": 15.5}}}, "ground_state": {"method": "r²SCAN+rVV10", "program": "dft", "energy_above_hull_meV_per_atom": 185, "magnetic_order": "none"}, "notes_on_the_results": {"notes": ["By Löwdin's projections, N1's p orbital along the axis of Vzz holds 1.58 electrons, and the two across it 1.29 each on average; N2's p orbital along the axis of Vzz holds 1.58 electrons, and the two across it 1.29 each on average. These counts move charge from anions to cations, so they compare only between sites with like neighbours, and to about 0.03 electron. In our tests such counts followed large changes of a gradient, but not always those of about 10%.", "Where the asymmetry is near 1, Vzz's sign and axis say little."]}, "run_times": {"this_property": ["r²SCAN+rVV10 single point with electric field gradients (76 atoms, 60 k-points): 88 s on 16 vCPUs (Intel Xeon).", "r²SCAN+rVV10 single point (76 atoms, 60 k-points): 82 s on 16 vCPUs (Intel Xeon).", "Together these used 45 vCPU-minutes."]}}